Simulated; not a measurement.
{"formula": "KMgZnBr5", "space_group": "C2/c", "property": "electric field gradients and quadrupole couplings", "method": {"name": "r²SCAN+rVV10", "program": "dft", "known_error": "In our tests on 74 crystals, 83 quadrupole couplings of various elements lay typically 10% from the measured ones, and within 25% four times in five, though small ones can be far off."}, "notes": ["The gradients are for atoms at rest. Vzz is the tensor's principal value of largest size. A coupling is the size of eQVzz/h, for the isotope's tabulated quadrupole moment Q (Stone, IAEA, INDC(NDS)-0833, 2021). A site's number counts its element's sites in the structure's order.", "The remaining notes are on the crystal's structure and ground state.", "The gap of a halide in r²SCAN+rVV10 is typically 25 to 35% too narrow, by our tests."], "structure": {"cell": {"a": 8.996, "b": 11.885, "c": 9.555, "beta": 112.12}, "sites": [["K", "4e", 0, 0.3493, 0.25], ["Mg", "4a", 0, 0, 0], ["Zn", "4e", 0, 0.6857, 0.25], ["Br", "4e", 0, 0.0779, 0.25], ["Br", "8f", 0.1213, 0.2041, 0.6115], ["Br", "8f", 0.1885, 0.4296, 0.9468]], "relaxed_in": "r²SCAN+rVV10", "starting_structure": "a calculated one from the Alexandria database"}, "values": {"sites": {"K": {"Vzz_1e21_V_per_m2": 1.77, "asymmetry": 0.08, "isotope": "39K", "quadrupole_coupling_size_MHz": 2.58, "highest_NQR_line_MHz": 1.29}, "Mg": {"Vzz_1e21_V_per_m2": -1.31, "asymmetry": 0.49, "isotope": "25Mg", "quadrupole_coupling_size_MHz": 6.29, "highest_NQR_line_MHz": 1.81}, "Zn": {"Vzz_1e21_V_per_m2": -1.14, "asymmetry": 0.48, "isotope": "67Zn", "quadrupole_coupling_size_MHz": 3.35, "highest_NQR_line_MHz": 0.965}, "Br1": {"Vzz_1e21_V_per_m2": 17.7, "asymmetry": 0.51, "Vzz_axis": "along c", "isotope": "79Br", "quadrupole_coupling_size_MHz": 132, "highest_NQR_line_MHz": 68.8}, "Br2": {"Vzz_1e21_V_per_m2": 21.7, "asymmetry": 0.46, "Vzz_axis": "at 13° to its shortest bond (to Zn)", "isotope": "79Br", "quadrupole_coupling_size_MHz": 162, "highest_NQR_line_MHz": 83.8}, "Br3": {"Vzz_1e21_V_per_m2": 23.0, "asymmetry": 0.3, "Vzz_axis": "towards a neighbouring Zn", "isotope": "79Br", "quadrupole_coupling_size_MHz": 172, "highest_NQR_line_MHz": 87.2}}}, "ground_state": {"method": "r²SCAN+rVV10", "program": "dft", "energy_above_hull_meV_per_atom": 26, "magnetic_order": "none"}, "notes_on_the_results": {"notes": ["By Löwdin's projections, Br1's p orbital along the axis of Vzz holds 1.84 electrons, and the two across it 1.95 each on average; Br2's p orbital along the axis of Vzz holds 1.80 electrons, and the two across it 1.94 each on average; Br3's p orbital along the axis of Vzz holds 1.79 electrons, and the two across it 1.95 each on average. These counts move charge from anions to cations, so they compare only between sites with like neighbours, and to about 0.03 electron. In our tests an imbalance of under 0.2 electron followed the gradient poorly."]}, "run_times": {"this_property": ["r²SCAN+rVV10 single point with electric field gradients (16 atoms, 96 k-points): 12 s on 16 vCPUs (Intel Xeon).", "r²SCAN+rVV10 single point (16 atoms, 96 k-points): 21 s on 16 vCPUs (Intel Xeon).", "Together these used 8.8 vCPU-minutes."]}}